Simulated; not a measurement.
{"title": "A matched pair for the selective deposition of Ru: Ru(EtCp)₂, with MeSH as the inhibitor, on Cu(111) and on SiOCH", "precursor": "Ru(EtCp)₂ [bis(ethylcyclopentadienyl)ruthenium]", "inhibitor": "MeSH [methanethiol]", "co-reactant": "H₂ [hydrogen]", "series": ["Selective deposition: Ru(EtCp)₂ [bis(ethylcyclopentadienyl)ruthenium], after each inhibitor, on two surfaces. The first is bare Cu(111), and the second is methylated amorphous SiO₂ (a model of SiOCH), with 2.8 Si–CH₃ and 1.4 OH per nm²"], "method": "Plane-wave PAW DFT, on periodic slabs. Learned potentials quenched any glass and proposed the poses and paths, and r²SCAN+rVV10 refined the lowest, so it gives the structures, bond lengths and charges. The other functionals' energies are single points on those structures, with hybrids only where the slab has a gap. A lower pose or path may exist, and only a few sorts of first reaction were searched. On a layer those were up to three sorts at what is left of the surface, and one attack on the inhibitor.", "known_errors": "Such calculations failed our test of whether they predict a measured selectivity. A kinetic rule, which we fixed beforehand, turned their energies into a call of growth on one surface, on the other, or with no selectivity. It was right for 22 of 50 published cases (44%), where always saying “no selectivity” is right for 25. Of the 25 selective cases it got 6 and had 3 backwards, and it called 9 of the other 25 selective. Where all the functionals agreed it was right for 19 of 38. On 24 further cases it got 11, as does that same guess. This tests the slabs, the energies and that rule together, and says nothing of any one energy's accuracy. The simpler comparisons of rates that are given here weren't tested themselves, and neither they nor the methods' agreement should be read as a forecast of whether or where a film grows. Each surface is one small, ideal patch, which is taken to stay as it is. A rate is that of the most reactive site that was found, however scarce, so a face with few such sites can seem as reactive as one with many. Steps, grain boundaries, dirt, later reactions, the precursor's decomposition in the gas and the growth of nuclei are left out, so a ratio of first steps' rates isn't a film's selectivity. This method's transition states missed our check against measurements: r²SCAN+rVV10 put 18 of 19, mostly of small molecules on silicon and metals, lower against the gas than experiments do, and was off by 0.38 eV on average (76% of their mean size, or 3.7 decades in a rate at 250 °C), and rev-vdW-DF2 by 0.30 eV (59%). A second check judged r²SCAN+rVV10's mean errors by pass marks that we fixed beforehand. Its measurements are mostly of small molecules, and its desorptions mostly of weakly bound ones, near 200 K. The 55 free-energy barriers to desorption from metals were 22% off, mostly too high, which passes, but is no better than guessing one value for all (rev-vdW-DF2 was 30% off, mostly too low, and misses). Without Au and Ag r²SCAN+rVV10's error is 32%, which would miss. The 31 on bare oxides and graphite were 18% off, which passes (rev-vdW-DF2 was 29% off, and misses). The 20 prefactors of desorption were 1.5 decades off, mostly too high, which only just passes, but is no better than guessing one value for all. The 16 free-energy barriers to a first reaction on metals were 26% off, mostly too low, which misses (rev-vdW-DF2 was 26% off, mostly too low, and misses). The 14 free-energy barriers to a layer's decomposition on metals were 51% off, mostly too high, which misses, and is no better than guessing one value for all (rev-vdW-DF2 was 50% off, and misses). The worst was four times too high, in a perfect layer that left its fragments no free site, and 3 more layers gave no value. The 10 chances that a precursor reacts at a collision were 4.2 decades off, too high in 8, which misses, and is no better than guessing one value for all (rev-vdW-DF2 was 4.0 decades off, too high in 8, and misses). About half of those references are our estimates from the dose that saturates a face, whereas the calculation is for its best site. The 12 chances that H₂ or CH₄ reacts at a collision with a metal were 1.6 decades off, too high in 12, which passes (rev-vdW-DF2 was 1.0 decades off, too high in 10, and passes). The 43 full layers' densities were 27% off, which misses. On metals the outcome was right for 42 of 43 molecules that react on heating, and 18 of 27 that leave whole, which misses. Another 5 of its slowest cases hadn't ended. No rate was checked for a precursor of Mo, Ru or Hf, on a native oxide, or for any precursor on a layer. The SiOCH slab may not be in its lowest form. ", "definitions": "Energies are electronic ones, in eV, with no zero-point term. A binding energy, a top and a reaction energy count from the surface and the molecule apart, and are negative where they lie lower. A reaction's top is its highest saddle, or what stands in for one, and its products may lie higher still. Its barrier is that top above the whole molecule's bound state, as it's given. No barrier was searched between that state and the gas or a path's start, so the desorption barrier is taken as the binding's size. A reaction's values are those of the site where its path was followed, and its product may lie lower at another. A table of the fastest reaction's rates takes each method's own fastest at each temperature. But on a layer each reaction's way in from the gas was followed too, and gives the top where it's the harder step. A layer's loss counts from the intact layer, with any co-reactant apart. It's that of one of the better-held molecules, so a weaker one may go sooner, and the last ones later. A method that has no value for it is given r²SCAN+rVV10's in the fates. Those and the uptakes are a freshly dosed layer's, before any co-reactant. A star marks what is bound to the surface, and ·H a molecule or ligand that has taken up a hydrogen.", "rates": {"about": "Rates are by transition-state theory, from each named method's energies on r²SCAN+rVV10's structures, with a value for each temperature. The spread is the range of the methods' logarithms. rev-vdW-DF2 and optB88-vdW are close kin, so their agreement shows little. Gases are ideal, with their translation, rigid rotation, symmetry number and spin. Calculated vibrations are r²SCAN+rVV10's harmonic ones, of the whole molecule and of the surface's light atoms that it engages. A small imaginary one counts as real, and any under 50 cm⁻¹ is raised to that. Estimated vibrations come from a rule of ours, which turns a gas's rigid motions into soft vibrations and is fitted to calculated ones, so their prefactors are only typical ones. On 919 calculated states, most of them outside that fit, it misses the free energy's thermal part by 12% on average (about 13-fold in a rate at 280 °C), and by far more with bulky ligands, so it's shifted to match a like calculated state where there is one. For a bulky precursor that is bonded or reacting on an insulator's layer, that shift instead comes from fits of ours to how tightly its structure is held, made on about 4,000 calculated states. With each face left out in turn, they miss those states' thermal part by 5% on average (about threefold in a rate at 250 °C). They're less sure in the most crowded states, and at a top that is no saddle. On a conductor's layer the same fits are used, and are less sure, since they were made on insulators. They're corrected there by half of their mean miss on the clean face, for that precursor or else for others. Every site is taken to cover 0.2 nm², to match the calculated one, to ignore its neighbours and to trap each molecule that strikes it while it's empty. Desorption follows from that by detailed balance. “At once” marks a constant over kT/h, about 10¹³ s⁻¹, where this theory fails and no spread is given. A reaction's rate is how fast an unreacted site is converted for good, if that were its only reaction. A product can fall back until its by-product leaves, or until a further step uses it up, which is assumed to take a second. Only the time that a site spends unreacted is counted, so a rate can exceed that step's. A layer's group that leaves as a molecule counts as lost only once it's in the gas. An H atom that splits off an arriving molecule on a metal is assumed not to return. The rate includes the wait for a molecule, so it can't exceed the collisions, and methods that all reach that limit may still differ on the barrier. Tunnelling, other conformers and a weakly bound molecule's free gliding are left out, so the spread isn't the whole error. These are single steps on an ideal face, and not rates of growth.", "celsius": [150, 250, 350], "pressures_Pa": {"precursor": 10, "inhibitor": 100, "co-reactant": 100}}, "surfaces": {"Cu(111)": {"is": "bare Cu(111)", "work_function_eV": {"r²SCAN+rVV10": 4.93}}, "SiOCH": {"is": "methylated amorphous SiO₂ (a model of SiOCH), with 2.8 Si–CH₃ and 1.4 OH per nm²", "note": "This is one patch of 1.5 nm² of one glass, whose sites differ from each other and from other patches'. It has strained small rings, and hollows about 5 Å deep. Its methyls are all on top, where a real low-k film also has them inside, and often pores.", "slab's_band_edges_from_the_vacuum_eV": {"r²SCAN+rVV10": {"highest_filled": -7.73, "lowest_empty": -1.43}, "HSE06-D3(BJ)": {"highest_filled": -8.57, "lowest_empty": -1.24}}}}, "precursor_on_the_clean_surfaces": {"Cu(111)": {"cell": "0.88 nm², 64 atoms before the gas, 4×4 k-points and 510 eV", "whole_molecule": {"held_by": "no bond or hydrogen bond, going by distances", "shortest_distances_Å": {"its H to the face's Cu": 2.29}, "bader_charge_of_the_bound_molecule_e": -0.06, "binding_energy_eV": {"r²SCAN+rVV10": -1.11, "rev-vdW-DF2": -0.88, "optB88-vdW": -1.16, "spread": "0.28 eV (25%)"}, "vibrations": "calculated", "desorption": {"log10_prefactor_per_second_at_250_C": 16.8, "log10_rate_constant_per_second": {"r²SCAN+rVV10": [4.1, 6.6, 8.2], "rev-vdW-DF2": [6.8, 8.8, 10.0], "optB88-vdW": [3.6, 6.1, 7.8], "spread": [3.2, 2.7, 2.2]}}}, "fastest_reaction_by_r²SCAN+rVV10_at_250_C": {"equation": "Ru(EtCp)₂ → C₁₄H₁₇Ru* + H*, by C–H scission", "doubts": ["Some of these results are doubtful; see the notes after them."], "sort": "scission of one of its C–H bonds", "lengths_at_its_top_Å": {"C–H, parting": 1.61}, "bader_charge_of_the_gas's_atoms_at_its_end_e": -0.65, "barrier_eV": {"r²SCAN+rVV10": 1.07, "rev-vdW-DF2": 1.22, "optB88-vdW": 1.33, "spread": "0.26 eV (24%)"}, "top_eV": {"r²SCAN+rVV10": -0.04, "rev-vdW-DF2": 0.34, "optB88-vdW": 0.17, "spread": "0.38 eV"}, "reaction_energy_eV": {"r²SCAN+rVV10": -1.02, "rev-vdW-DF2": -0.47, "optB88-vdW": -0.62, "spread": "0.55 eV (54%)"}, "vibrations": "calculated and estimated", "log10_prefactor_per_second_at_250_C": 12.4, "notes_on_the_results": {"doubts": ["By r²SCAN+rVV10 at 250 °C its H could return within a second, so its rate holds only if that H is carried off.", "On its path the molecule comes near its periodic image, so the values include that contact."]}}, "log10_rate_of_the_fastest_reaction_per_site_per_second": {"r²SCAN+rVV10": [1.4, 1.3, 1.0], "rev-vdW-DF2": [-2.8, -2.4, -2.1], "optB88-vdW": [-1.5, -0.8, -0.7], "spread": [4.2, 3.7, 3.1]}, "other_reactions": [{"equation": "Ru(EtCp)₂ → Ru(EtCp)* + EtCp*", "doubts": ["Its top is the highest structure on the lowest way through all that DFT's search calculated, and may be no true saddle.", "Some of these results are doubtful; see the notes after them."], "r²SCAN+rVV10": {"reaction_energy_eV": -0.8}, "notes_on_the_results": {"doubts": ["At 250 °C its product mostly falls back.", "On its path the molecule comes near its periodic image, so the values include that contact."]}}]}, "SiOCH": {"cell": "1.45 nm², 109 atoms before the gas, 1×1 k-points and 540 eV", "whole_molecule": {"held_by": "no bond or hydrogen bond, going by distances", "shortest_distances_Å": {"its C to the face's H": 2.1}, "bader_charge_of_the_bound_molecule_e": 0.03, "binding_energy_eV": {"r²SCAN+rVV10": -0.84, "rev-vdW-DF2": -0.77, "optB88-vdW": -1.1, "HSE06-D3(BJ)": -0.97, "ωB97M-V": -0.9, "spread": "0.33 eV (39%)"}, "vibrations": "calculated", "desorption": {"log10_prefactor_per_second_at_250_C": 17.3, "log10_rate_constant_per_second": {"r²SCAN+rVV10": [8.6, 10.3, 11.4], "rev-vdW-DF2": [9.3, 10.9, 11.9], "optB88-vdW": [5.5, 7.8, 9.3], "HSE06-D3(BJ)": [7.0, 9.0, 10.3], "ωB97M-V": [7.8, 9.6, 10.8], "spread": [3.8, 3.1, 2.6]}}}, "fastest_reaction_by_r²SCAN+rVV10_at_250_C": {"equation": "O–H* + Ru(EtCp)₂ → O–Ru(EtCp)* + EtCpH", "doubts": ["Some of these results are doubtful; see the notes after them."], "sort": "exchange of its EtCp with the face's O–H", "lengths_at_its_top_Å": {"O–H, parting": 1.24, "H–C, forming": 1.35, "Ru–O, forming": 2.17}, "barrier_eV": {"r²SCAN+rVV10": 2.02, "rev-vdW-DF2": 1.98, "optB88-vdW": 1.91, "HSE06-D3(BJ)": 2.21, "ωB97M-V": 2.35, "spread": "0.44 eV (22%)"}, "top_eV": {"r²SCAN+rVV10": 1.18, "rev-vdW-DF2": 1.2, "optB88-vdW": 0.81, "HSE06-D3(BJ)": 1.24, "ωB97M-V": 1.44, "spread": "0.63 eV (53%)"}, "reaction_energy_with_the_by_product_in_the_gas_eV": {"r²SCAN+rVV10": 1.98, "rev-vdW-DF2": 1.89, "optB88-vdW": 1.57, "HSE06-D3(BJ)": 1.96, "ωB97M-V": 2.02, "spread": "0.45 eV (23%)"}, "desorption_barrier_of_the_by_product_eV": {"r²SCAN+rVV10": 1.73, "rev-vdW-DF2": 1.62, "optB88-vdW": 1.71, "HSE06-D3(BJ)": 1.57, "ωB97M-V": 1.57, "spread": "0.16 eV (9%)"}, "vibrations": "calculated", "log10_prefactor_per_second_at_250_C": 12.2, "notes_on_the_results": {"doubts": ["A stretch of its way has no located saddle, and a higher one may lie there."]}}, "log10_rate_of_the_fastest_reaction_per_site_per_second": {"r²SCAN+rVV10": [-18.6, -14.5, -11.5], "rev-vdW-DF2": [-17.8, -13.6, -10.9], "optB88-vdW": [-13.9, -10.6, -8.3], "HSE06-D3(BJ)": [-18.7, -14.3, -11.4], "ωB97M-V": [-19.5, -15.1, -12.5], "spread": [5.6, 4.5, 4.2]}}}, "inhibitor_on_the_clean_surfaces": {"Cu(111)": {"cell": "0.88 nm², 64 atoms before the gas, 4×4 k-points and 510 eV", "whole_molecule": {"held_by": "1 bond between its S and the face's Cu", "shortest_distances_Å": {"its S to the face's Cu": 2.33}, "bader_charge_of_the_bound_molecule_e": 0.09, "binding_energy_eV": {"r²SCAN+rVV10": -0.86, "rev-vdW-DF2": -0.69, "optB88-vdW": -0.71, "spread": "0.17 eV (20%)"}, "vibrations": "calculated", "desorption": {"log10_prefactor_per_second_at_250_C": 16.0, "log10_rate_constant_per_second": {"r²SCAN+rVV10": [6.9, 8.7, 9.8], "rev-vdW-DF2": [9.0, 10.3, 11.2], "optB88-vdW": [8.7, 10.1, 11.0], "spread": [2.1, 1.6, 1.4]}}}, "fastest_reaction_by_r²SCAN+rVV10_at_250_C": {"equation": "MeSH → SMe* + H*, by S–H scission", "doubts": ["Some of these results are doubtful; see the notes after them."], "sort": "scission of its S–H bond", "lengths_at_its_top_Å": {"S–H, parting": 1.68}, "bader_charge_of_the_gas's_atoms_at_its_end_e": -0.65, "barrier_eV": {"r²SCAN+rVV10": 0.41, "rev-vdW-DF2": 0.47, "optB88-vdW": 0.55, "spread": "0.14 eV (34%)"}, "top_eV": {"r²SCAN+rVV10": -0.46, "rev-vdW-DF2": -0.21, "optB88-vdW": -0.16, "spread": "0.30 eV (65%)"}, "reaction_energy_eV": {"r²SCAN+rVV10": -1.59, "rev-vdW-DF2": -1.17, "optB88-vdW": -1.13, "spread": "0.46 eV (29%)"}, "vibrations": "calculated", "log10_prefactor_per_second_at_250_C": 13.0, "notes_on_the_results": {"doubts": ["By r²SCAN+rVV10 at 250 °C its H could return within a second, so its rate holds only if that H is carried off."]}}, "log10_rate_of_the_fastest_reaction_per_site_per_second": {"r²SCAN+rVV10": [5.6, 5.5, 5.4], "rev-vdW-DF2": [5.2, 4.7, 4.4], "optB88-vdW": [4.6, 4.2, 3.9], "spread": [1.0, 1.3, 1.5]}, "other_reactions": [{"equation": "MeSH → CH₃S* + H*, by C–H scission", "r²SCAN+rVV10": {"reaction_energy_eV": -0.23}}]}, "SiOCH": {"cell": "1.45 nm², 109 atoms before the gas, 1×1 k-points and 540 eV", "whole_molecule": {"held_by": "1 hydrogen bond between its S and the face's H", "shortest_distances_Å": {"its S to the face's H": 2.3}, "bader_charge_of_the_bound_molecule_e": 0.05, "binding_energy_eV": {"r²SCAN+rVV10": -0.55, "rev-vdW-DF2": -0.55, "optB88-vdW": -0.66, "HSE06-D3(BJ)": -0.63, "ωB97M-V": -0.54, "spread": "0.12 eV (22%)"}, "vibrations": "calculated", "desorption": {"log10_prefactor_per_second_at_250_C": 15.5, "log10_rate_constant_per_second": {"r²SCAN+rVV10": [10.3, 11.4, 12.0], "rev-vdW-DF2": [10.4, 11.4, 12.0], "optB88-vdW": [9.0, 10.3, 11.1], "HSE06-D3(BJ)": [9.4, 10.6, 11.4], "ωB97M-V": [10.4, 11.4, 12.1], "spread": [1.4, 1.1, 1.0]}}}, "fastest_reaction_by_r²SCAN+rVV10_at_250_C": {"equation": "OH* + MeSH → SMe* + H₂O", "sort": "condensation of its S–H with the face's O–H group", "lengths_at_its_top_Å": {"S–H, parting": 1.76, "Si–O, parting": 1.8, "H–O, forming": 1.12, "Si–S, forming": 2.4}, "barrier_eV": {"r²SCAN+rVV10": 1.6, "rev-vdW-DF2": 1.57, "optB88-vdW": 1.66, "HSE06-D3(BJ)": 1.66, "ωB97M-V": 1.75, "spread": "0.18 eV (11%)"}, "top_eV": {"r²SCAN+rVV10": 1.05, "rev-vdW-DF2": 1.02, "optB88-vdW": 1.0, "HSE06-D3(BJ)": 1.03, "ωB97M-V": 1.21, "spread": "0.21 eV (20%)"}, "reaction_energy_with_the_by_product_in_the_gas_eV": {"r²SCAN+rVV10": 0.44, "rev-vdW-DF2": 0.39, "optB88-vdW": 0.36, "HSE06-D3(BJ)": 0.31, "ωB97M-V": 0.42, "spread": "0.13 eV (30%)"}, "desorption_barrier_of_the_by_product_eV": {"r²SCAN+rVV10": 0.34, "rev-vdW-DF2": 0.28, "optB88-vdW": 0.34, "HSE06-D3(BJ)": 0.3, "ωB97M-V": 0.31, "spread": "0.06 eV (18%)"}, "vibrations": "calculated and estimated", "log10_prefactor_per_second_at_250_C": 11.2}, "log10_rate_of_the_fastest_reaction_per_site_per_second": {"r²SCAN+rVV10": [-10.4, -9.5, -7.8], "rev-vdW-DF2": [-11.6, -9.2, -7.6], "optB88-vdW": [-10.9, -9.0, -7.4], "HSE06-D3(BJ)": [-9.3, -9.3, -7.7], "ωB97M-V": [-11.8, -10.8, -9.1], "spread": [2.5, 1.8, 1.7]}, "other_reactions": [{"equation": "MeSH → SMe* + H*, by S–H scission, opening one of the face's Si–O bonds", "r²SCAN+rVV10": {"reaction_energy_eV": -0.29}, "notes_on_the_results": {"doubts": ["At 250 °C its product mostly falls back."]}}]}}, "inhibitor_layers": {"Cu(111)": {"form": "a layer of CH₃S from MeSH, held by S–Cu bonds (MeSH → CH₃S* + ½ H₂)", "molecules_in_the_cell": 9, "molecules_per_nm2": 6.1, "height_Å": 4.1, "bonds_to_the_face": {"S–Cu": {"for_each_molecule": 2.7, "mean_Å": 2.31}}, "share_of_the_face_hidden_from_above": 0.96, "widest_opening_from_above_Å": 0.6, "widest_opening_with_one_missing_Å": 2.9, "energy_of_adding_the_first_eV": {"r²SCAN+rVV10": -1.26, "rev-vdW-DF2": -0.99, "optB88-vdW": -0.99, "spread": "0.27 eV (21%)"}, "loss_by_heat": {"equation": "CH₃S* → CH₃* + S*", "doubts": ["Some of these results are doubtful; see the notes after them."], "top_eV": {"r²SCAN+rVV10": 1.35, "rev-vdW-DF2": 1.27, "optB88-vdW": 1.28, "spread": "0.08 eV (6%)"}, "reaction_energy_eV": {"r²SCAN+rVV10": 0.41, "rev-vdW-DF2": 0.56, "optB88-vdW": 0.63, "spread": "0.22 eV (54%)"}, "vibrations": "calculated and estimated", "log10_rate_of_crossing_its_top_per_molecule_per_second": {"r²SCAN+rVV10": [-2.7, 0.2, 2.2], "rev-vdW-DF2": [-1.9, 0.9, 2.8], "optB88-vdW": [-2.0, 0.8, 2.8], "spread": [0.8, 0.7, 0.6]}, "notes_on_the_results": {"doubts": ["By r²SCAN+rVV10 at 250 °C its product mostly falls back, so its rate of crossing is an upper limit on its decomposing by this path.", "In CH₃S* → CH₃* + S* nothing was followed to the gas. Its products lie where the path ended, which may be far above their lowest places. So the molecule may decompose nearly as fast as it crosses that top."]}}, "loss_by_H₂": {"equation": "CH₃S* + H₂ → MeSH + H*", "doubts": ["Some of these results are doubtful; see the notes after them."], "top_eV": {"r²SCAN+rVV10": 0.95, "rev-vdW-DF2": 0.97, "optB88-vdW": 1.01, "spread": "0.06 eV (6%)"}, "reaction_energy_with_the_by_product_in_the_gas_eV": {"r²SCAN+rVV10": 1.16, "rev-vdW-DF2": 1.05, "optB88-vdW": 1.12, "spread": "0.11 eV (9%)"}, "the_same_with_the_product_settled_to_a_lower_form_which_the_rates_do_not_use_eV": {"r²SCAN+rVV10": 0.91, "rev-vdW-DF2": 0.82, "optB88-vdW": 0.91, "spread": "0.09 eV (10%)"}, "vibrations": "calculated", "log10_rate_per_molecule_per_second": {"r²SCAN+rVV10": [-7.2, -5.1, -3.7], "rev-vdW-DF2": [-7.4, -5.3, -3.8], "optB88-vdW": [-7.9, -5.7, -4.2], "spread": [0.7, 0.6, 0.5]}, "notes_on_the_results": {"doubts": ["A stretch of its way has no located saddle, and a higher one may lie there."]}}}, "SiOCH": {"no_layer": "No layer was built, since by r²SCAN+rVV10 the whole molecule leaves within a second even at 100 °C, and no reaction that was found would leave a lasting product within an hour at 1 kPa and up to 400 °C."}}, "precursor_on_a_full_layer": {"Cu(111)": {"note": "These take the layer as given, though r²SCAN+rVV10 doesn't show it to stay at 250 or 350 °C.", "cell": "1.48 nm², with 153 atoms in the slab and its layer, 2×2 k-points and a cutoff of 510 eV", "not_searched": ["The products of scission of its Ru–EtCp bond didn't keep their bonds as DFT relaxed them."], "whole_molecule": {"held_by": "no bond or hydrogen bond, going by distances", "shortest_distances_Å": {"its H to an inhibitor's S": 2.83}, "height_of_its_Ru_above_the_undisturbed_layer's_highest_heavy_atom_Å": 3.3, "bader_charge_of_the_bound_molecule_e": 0.01, "binding_energy_eV": {"r²SCAN+rVV10": -0.75, "rev-vdW-DF2": -0.7, "optB88-vdW": -0.97, "spread": "0.27 eV (36%)"}, "vibrations": "estimated", "desorption": {"log10_prefactor_per_second_at_250_C": 18.2, "log10_rate_constant_per_second": {"r²SCAN+rVV10": [10.6, 12.1, 13.0], "rev-vdW-DF2": [11.2, 12.6, "at once"], "optB88-vdW": [8.0, 10.0, 11.3], "spread": [3.2, 2.6, null]}}}, "fastest_reaction_by_r²SCAN+rVV10_at_250_C": {"equation": "Ru(EtCp)₂ → C₁₄H₁₇Ru* + H*, by C–H scission", "doubts": ["Some of these results are doubtful; see the notes after them."], "sort": "scission of one of its C–H bonds", "lengths_at_its_top_Å": {"C–H, parting": 1.74}, "barrier_eV": {"r²SCAN+rVV10": 2.3, "rev-vdW-DF2": 2.24, "optB88-vdW": 2.19, "spread": "0.11 eV (5%)"}, "reaction_energy_eV": {"r²SCAN+rVV10": 0.83, "rev-vdW-DF2": 0.8, "optB88-vdW": 0.52, "spread": "0.31 eV (37%)"}, "vibrations": "estimated", "log10_prefactor_per_second_at_250_C": 13.4, "notes_on_the_results": {"doubts": ["By r²SCAN+rVV10 at 250 °C its H could return within a second, so its rate holds only if that H is carried off.", "Its saddle wasn't followed down to the reactants and the products.", "The search drew one of the face's own Cu atoms 2.3 Å up in the products, and the energies include that. No barrier to that was calculated."]}}, "log10_rate_of_the_fastest_reaction_per_site_per_second": {"r²SCAN+rVV10": [-18.2, -14.9, -12.7], "rev-vdW-DF2": [-18.1, -14.8, -12.6], "optB88-vdW": [-14.4, -11.8, -10.0], "spread": [3.8, 3.1, 2.7]}}}, "precursor_on_a_layer_with_one_molecule_missing": {"Cu(111)": {"note": "These take the layer as given, though r²SCAN+rVV10 doesn't show it to stay at 250 or 350 °C.", "cell": "1.48 nm², with 148 atoms in the slab and its layer, 2×2 k-points and a cutoff of 510 eV", "doubts": ["Some of these results are doubtful; see the notes after them."], "not_searched": ["The products of scission of its Ru–EtCp bond didn't keep their bonds as DFT relaxed them."], "whole_molecule": {"held_by": "no bond or hydrogen bond, going by distances", "shortest_distances_Å": {"its H to the face's Cu": 2.47}, "height_of_its_Ru_above_the_undisturbed_layer's_highest_heavy_atom_Å": 1.8, "bader_charge_of_the_bound_molecule_e": -0.02, "binding_energy_eV": {"r²SCAN+rVV10": -0.91, "rev-vdW-DF2": -0.73, "optB88-vdW": -0.99, "spread": "0.26 eV (29%)"}, "vibrations": "estimated", "desorption": {"log10_prefactor_per_second_at_250_C": 18.2, "log10_rate_constant_per_second": {"r²SCAN+rVV10": [8.8, 10.6, 11.8], "rev-vdW-DF2": [10.9, 12.3, "at once"], "optB88-vdW": [7.8, 9.8, 11.1], "spread": [3.1, 2.5, null]}}}, "fastest_reaction_by_r²SCAN+rVV10_at_250_C": {"equation": "Ru(EtCp)₂ → C₁₄H₁₇Ru* + H*, by C–H scission", "doubts": ["Some of these results are doubtful; see the notes after them."], "sort": "scission of one of its C–H bonds", "lengths_at_its_top_Å": {"C–H, parting": 1.7}, "barrier_eV": {"r²SCAN+rVV10": 1.78, "rev-vdW-DF2": 1.98, "optB88-vdW": 2.13, "spread": "0.35 eV (20%)"}, "top_eV": {"r²SCAN+rVV10": 0.87, "rev-vdW-DF2": 1.26, "optB88-vdW": 1.14, "spread": "0.39 eV (45%)"}, "reaction_energy_eV": {"r²SCAN+rVV10": 0.16, "rev-vdW-DF2": 0.59, "optB88-vdW": 0.45, "spread": "0.43 eV (269%)"}, "vibrations": "estimated", "log10_prefactor_per_second_at_250_C": 13.1, "notes_on_the_results": {"doubts": ["By r²SCAN+rVV10 at 250 °C its H could return within a second, so its rate holds only if that H is carried off.", "Its saddle wasn't followed down to the reactants and the products.", "The search moved inhibitors by up to 1.8 Å across the face, and the energies include that. No barrier to those moves was calculated, so the layer may block more than this shows."]}}, "log10_rate_of_the_fastest_reaction_per_site_per_second": {"r²SCAN+rVV10": [-10.6, -8.8, -7.6], "rev-vdW-DF2": [-15.1, -12.5, -10.6], "optB88-vdW": [-13.7, -11.4, -9.7], "spread": [4.5, 3.7, 3.0]}, "notes_on_the_results": {"doubts": ["The search moved inhibitors by up to 1.6 Å across the face, and the energies include that. No barrier to those moves was calculated, so the layer may block more than this shows."]}}}, "comparison": {"about": "These are calculated steps on ideal slabs, and no forecast of whether or where a film grows, even where the methods agree. A rule that we built on such steps called 22 of 50 published cases of selective deposition rightly (44%), where always saying “no selectivity” gets 25. What follows comes from the same states as the rates above. The precursor's uptake is how often an empty site gains it for at least a second. Where the bound molecule stays that long, every collision is assumed to count, less any that a calculated saddle before that state turns back. Otherwise it's the collisions times the chance of its likeliest reaction that leaves its central atom there. It has a range where a product can fall back or carry that atom off, or where the whole molecule, if it ignored its neighbours, would fill most sites but leaves within a second, as the further step that uses that state up takes a second or no time. Where r²SCAN+rVV10 has a by-product leave within that second, its calculated exit is the further step, and gives no range. By our own criterion the inhibitor stays where a lone molecule takes the layer's form within 100 s at 100 Pa, and then can't return to the gas within a second. A form that loses an H to a metal, or an acidic one to a bare metallic nitride's N or a metal's adsorbed O (whose hop to the metal is assumed), stays instead unless it's over 0.2 eV uphill in free energy, with that H adsorbed or gone as H₂ at 0.1 Pa, and always where we lack the H's energy. The layer is then taken to be complete, unless heat removes one of its molecules, or takes one over the top of a scission on a metal (other than a β hydrogen's), within a second, which may only thin it, and the precursor then has no rate. Nor has it where a form that wouldn't last crosses such a top, or loses one of two fragments other than H, sooner than it returns to the gas. Otherwise, where no form stays the surface is taken to be clean, though a few molecules may still break there, and where only another form does, whose layer wasn't calculated, the precursor has no rate. A layer is full by our own cut-off on what a further molecule gains, and a missing molecule's site is as it was before the inhibitor came. Further bonds, cross-links and reactions of a molecule's leftover ligands are left out, and only a few sorts of loss were searched. A form that has given off a by-product is assumed not to return, though on a hydroxylated oxide it might, by taking a neighbouring OH's proton.", "the_inhibitor's_fate": {"Cu(111)": {"r²SCAN+rVV10": ["stays", "thins or decomposes", "thins or decomposes"], "rev-vdW-DF2": ["stays", "thins or decomposes", "thins or decomposes"], "optB88-vdW": ["stays", "thins or decomposes", "thins or decomposes"]}, "SiOCH": {"r²SCAN+rVV10": ["reacts too slowly to stay", "reacts too slowly to stay", "reacts too slowly to stay"], "rev-vdW-DF2": ["reacts too slowly to stay", "reacts too slowly to stay", "reacts too slowly to stay"], "optB88-vdW": ["reacts too slowly to stay", "reacts too slowly to stay", "reacts too slowly to stay"], "HSE06-D3(BJ)": ["reacts too slowly to stay", "reacts too slowly to stay", "reacts too slowly to stay"], "ωB97M-V": ["reacts too slowly to stay", "reacts too slowly to stay", "reacts too slowly to stay"]}}, "log10_of_the_precursor's_uptake_on_Cu(111)_over_that_on_SiOCH": {"without the inhibitor": {"r²SCAN+rVV10": ["16.4 to 22.8", 15.8, 12.6], "rev-vdW-DF2": ["12.1 to 15.0", 11.2, 8.9], "optB88-vdW": ["9.4 to 18.1", 9.8, 7.6], "spread": [7.8, 6.0, 5.0]}}, "at_250_C": {"the inhibitor": "By r²SCAN+rVV10, on Cu(111) the inhibitor thins or decomposes, and on SiOCH it reacts too slowly to stay. On Cu(111) the layer's form lasts only if the H that it loses is carried off. On Cu(111) heat breaks up a better-held molecule of the layer in very roughly 10^0 s (CH₃S* → CH₃* + S*, +0.4 eV), though its fragments may rejoin. What that leaves can differ from the calculated gap.", "without the inhibitor": "By r²SCAN+rVV10, on Cu(111) the precursor is taken up by reacting (Ru(EtCp)₂ → C₁₄H₁₇Ru* + H*, by C–H scission), at about 10^1 s⁻¹. On Cu(111) that holds only if the H that it loses doesn't return. On SiOCH the precursor is taken up by reacting (O–H* + Ru(EtCp)₂ → O–Ru(EtCp)* + EtCpH), at under 10^-10 s⁻¹. On SiOCH part of that reaction's way has no calculated top, so the rate may be too high. Its calculated uptake is at least tenfold faster on Cu(111) by all 3 methods."}}, "run_times": {"about": "Measured hours of all the calculations that this pair draws on, most of which other records share. A card is a GPU.", "programs": ["dft", "dft", "PET-MAD-S 1.6.0", "simple-dftd3 1.7"], "r²SCAN+rVV10": {"core_hours": 1397.98, "card_hours": 0.04}, "rev-vdW-DF2": {"core_hours": 170.85}, "optB88-vdW": {"core_hours": 167.84}, "HSE06-D3(BJ)": {"core_hours": 3.09, "card_hours": 0.06}, "ωB97M-V": {"core_hours": 4.54, "card_hours": 0.14}, "searches, and other runs": {"core_hours": 537.49, "card_hours": 0.24}}}